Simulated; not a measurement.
{"formula": "Ba3Rh2H12", "space_group": "P-3m1", "property": "refractive index and optical absorption", "method": {"name": "r²SCAN by independent particles, moved to HSE06's gap, without excitons, local fields, phonons or spin–orbit coupling", "program": "dft", "known_error": "In our tests on 54 crystals with direct gaps over 1.2 eV, it missed the refractive index measured below the gap by 3% on average, while Abbe numbers were about a quarter too high, and absorption near the edge was often only half the measured."}, "notes": ["If this gap lies between the filled and the empty d levels of Rh, excitations within that shell can absorb light far below it.", "The onsets share the error of HSE06's gap. In our tests on 13 compounds of Ru, Rh or Os without moments, to which it gave under 2.3 eV, HSE06's gap was always wider than the measured one, by 0.35 eV on average.", "The remaining notes are on the crystal's structure and ground state.", "The gap in r²SCAN is typically 20 to 30% too narrow, by our tests."], "values": {"refractive_index_at_long_wavelengths": 2.02, "electronic_permittivity": 4.06, "refractive_index_at_589_nm": 2.08, "birefringence_at_long_wavelengths": 0.007, "birefringence_at_589_nm": 0.005, "abbe_number": 21, "onset_of_direct_absorption_at_1_per_μm_eV": 4.31, "onset_above_band_gap_eV": 0.25, "onset_of_direct_absorption_at_10_per_μm_eV": 4.66, "direct_absorption_at_589_nm_per_μm": 0, "efficiency_of_an_ideal_solar_cell_0.5_μm_thick_by_direct_absorption_percent": 0.0}, "structure": {"cell": {"a": 5.466, "c": 8.887}, "sites": [["Ba", "1a", 0, 0, 0], ["Ba", "2d", "1/3", "2/3", 0.3598], ["Rh", "2d", "1/3", "2/3", 0.7593], ["H", "6i", 0.1872, 0.8128, 0.6528], ["H", "6i", 0.4723, 0.5277, 0.8703]], "relaxed_in": "r²SCAN", "starting_structure": "a guess, made by putting other elements into another crystal's structure, and relaxing or resizing it with learned potentials"}, "ground_state": {"method": "r²SCAN", "program": "dft", "energy_above_hull_meV_per_atom": 0, "magnetic_order": "none"}, "notes_on_the_results": {"notes": ["Every transition is moved up by 0.93 eV, which makes the least direct gap 4.31 eV, as in HSE06. The band gap in HSE06 is 4.05 eV, and without phonons nothing is absorbed between the two.", "The transition across r²SCAN's least direct gap, at M, is weak: its Kane energy 2|p|²/m is 0.16 eV, as a mean over polarisations (0.09 across c and 0.31 along c). That is summed over the 3 transitions within about 0.03 eV of the lowest. The first transition at that point whose mean Kane energy is 1 eV or more lies 0.74 eV higher.", "The polarisations' onsets lie close together: their spread, from where one reaches 1 per μm to where all do, is 0.01 eV.", "Up to 11 eV, the mean ε₂, smoothed by 0.1 eV, has peaks of 5.6 at 5.5 eV and 5.1 at 8.6 eV."]}, "run_times": {"this_property": ["HSE06 single point with band energies (17 atoms, 36 k-points, bands at 3 k-points): 26 s on 16 vCPUs (Intel Xeon).", "r²SCAN single point with independent-particle optics (17 atoms, 100 k-points, 114 bands, k·p interpolation between the k-points): 38 s on 4 vCPUs (AMD EPYC).", "r²SCAN single point with independent-particle optics (17 atoms, 100 k-points, 1 k-point for the optics, 52 empty bands): 10 s on 4 vCPUs (AMD EPYC).", "Together these used 10 vCPU-minutes."]}}